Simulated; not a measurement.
{"formula": "Ba2Cu2SeSF2", "space_group": "P4mm", "property": "band gap under pressure", "method": {"name": "r²SCAN, from cells of slightly less and more volume with the shape and atoms relaxed, at 0 K", "program": "dft", "known_error": "In our tests of r²SCAN on nine mostly stiff crystals without moments, the gap's dE/d ln V was on average 1.0 eV from the measured one and its dE/dP 7 meV per GPa, though a soft crystal's error per GPa can be many times that."}, "notes": ["The remaining notes are on the crystal's structure and ground state.", "r²SCAN puts Cu's and Ag's filled d levels too high, so such a compound's gap is typically 0.6 to 1.1 eV too narrow, and can close."], "caution": "Some of these results are doubtful; see the notes after them.", "structure": {"cell": {"a": 4.154, "c": 9.145}, "sites": [["Ba", "1a", 0, 0, 0], ["Ba", "1b", 0.5, 0.5, 0.3496], ["Cu", "2c", 0.5, 0, 0.6883], ["Se", "1a", 0, 0, 0.5295], ["S", "1b", 0.5, 0.5, 0.8239], ["F", "2c", 0.5, 0, 0.1744]], "relaxed_in": "r²SCAN", "starting_structure": "a calculated one from the Open Quantum Materials Database"}, "values": {"gap_slope_with_pressure_meV_per_GPa": -4.6, "gap_slope_with_log_volume_eV": 0.29, "least_direct_gap_slope_with_log_volume_eV": 0.29, "hydrostatic_bulk_modulus_GPa": 63.1}, "ground_state": {"method": "r²SCAN", "program": "dft", "energy_above_hull_meV_per_atom": 3, "band_gap_eV": 1.79, "magnetic_order": "none"}, "notes_on_the_results": {"notes": ["With 2% less and more volume (steps of 0.02 in ln V), and the shape and atoms relaxed, the pressure changes by +1.32 and −1.20 GPa, which is a bulk modulus of 63.1 GPa. Each 1% of volume changes a by 0.31% and c by 0.38%.", "The r²SCAN gap changes by −7 meV when squeezed and by +5 meV when stretched, so dE/d ln V is 0.29 eV and dE/dP is −4.6 meV per GPa.", "The gap stays direct, so the least direct gap has nearly the same slope.", "A slope of under 1 eV in the volume is within the method's error, so even its sign is unsure."]}, "run_times": {"this_property": ["r²SCAN relaxation in a fixed cell, 5 runs (8 atoms, 256 k-points): from 25 s to 41 s (both of those: 4 steps) on 4 vCPUs, summing to 2.9 min.", "r²SCAN single point with band energies, 3 runs (8 atoms, 64 k-points, bands at 24 k-points): 14 s each on 4 vCPUs (AMD EPYC), summing to 42 s.", "Together these used 14 vCPU-minutes."]}}